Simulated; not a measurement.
{"formula": "Mg2MnB6", "space_group": "Pbam", "property": "Bader charges", "method": {"name": "r²SCAN, with Bader's analysis of the density", "program": "our DFT code", "known_error": "In our tests on over 100 crystals, our DFT code's and VASP's mean charges of an element differed by 0.01 e in the median, and by about 0.3 e at most, in perchlorates, where our DFT code's match a calculation with all the electrons."}, "notes": ["Sites are numbered by element in the order of the structure's list, and are given only where an element's atoms differ by 0.05 e or more.", "A Bader charge is not an oxidation state: in a salt it's usually smaller, and in an alloy it also counts how the atoms share the space.", "Our own script averages the atoms' charges, and gives any maximum of the density on a bond between two like atoms of a non-metal or metalloid to those atoms.", "Electrons between the atoms, as in an electride, count as an atom's unless the density has a maximum there.", "The remaining notes are on the crystal's structure and ground state.", "r²SCAN can give a metal moments that are too large, or that the real one lacks, and can choose the wrong order."], "values": {"mean_charges_e": {"Mg": 1.7, "Mn": 0.75, "B": -0.69}, "charges_of_unlike_sites_e": {"B1": -0.71, "B2": -0.6, "B3": -0.67, "B4": -0.69, "B5": -0.7, "B6": -0.76}, "mean_basin_volumes_Å3": {"Mg": 4.8, "Mn": 9.7, "B": 10.2}}, "structure": {"cell": {"a": 8.849, "b": 11.067, "c": 3.292}, "sites": [["Mg", "4g", 0.0559, 0.1288, 0], ["Mg", "4g", 0.1754, 0.4142, 0], ["Mn", "4g", 0.1421, 0.681, 0], ["B", "4h", 0.0186, 0.2886, 0.5], ["B", "4h", 0.0551, 0.5652, 0.5], ["B", "4h", 0.095, 0.9741, 0.5], ["B", "4h", 0.1306, 0.8186, 0.5], ["B", "4h", 0.2046, 0.2383, 0.5], ["B", "4h", 0.2455, 0.0795, 0.5]], "relaxed_in": "r²SCAN", "starting_structure": "a calculated one from the Open Quantum Materials Database"}, "ground_state": {"method": "r²SCAN", "program": "our DFT code", "energy_above_hull_meV_per_atom": 0, "magnetic_order": "antiferromagnetic"}, "run_times": {"this_property": ["Our DFT code, r²SCAN single point with Bader charges (36 atoms, 264 k-points, spin-polarised): 2.3 min on 16 vCPUs (AMD EPYC)."]}}